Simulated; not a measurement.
{"formula": "La3AgSiSe7", "space_group": "P6_3", "property": "electronic permittivity and Born charges", "method": {"name": "HSE06 perturbation theory, with the ions held, on the structure from r²SCAN", "program": "dft", "known_error": "In our tests of HSE06 on 19 crystals without moments, the electronic permittivity was typically 2% from the measured one, and at worst 35% too low."}, "notes": ["The indices and the reflectance, at normal incidence, hold well below the gap and above the vibrations, and the polarisability is by Clausius and Mossotti's relation. A single permittivity is a mean over directions, and the single index and the reflectance follow from the mean electronic permittivity. The principal indices are listed lowest first, and the birefringence is their spread.", "Tensors have x along a and y in the plane of a and b, and a Born tensor is that of the atom at its site's listed position, with a row for each direction of the field. An element's sites are numbered in the structure's order.", "The structure's stability wasn't tested in HSE06.", "The remaining notes are on the crystal's structure and ground state.", "r²SCAN puts Cu's and Ag's filled d levels too high, so such a compound's gap is typically 0.6 to 1.1 eV too narrow, and can close."], "caution": "The crystal's structure or ground state is in some doubt; see the notes after the results.", "structure": {"cell": {"a": 10.9, "c": 6.103}, "sites": [["Ag", "2a", 0, 0, 0], ["La", "6c", 0.1247, 0.3578, 0.4606], ["Si", "2b", "1/3", "2/3", 0.8696], ["Se", "2b", "1/3", "2/3", 0.2381], ["Se", "6c", 0.0916, 0.266, 0.9745], ["Se", "6c", 0.1125, 0.5884, 0.7249]], "relaxed_in": "r²SCAN", "starting_structure": "a measured one from the Crystallography Open Database"}, "values": {"electronic_permittivity": 7.15, "refractive_index": 2.67, "principal_refractive_indices": [2.657, 2.683, 2.683], "birefringence": 0.027, "reflectance_below_the_gap": 0.208, "electronic_polarisability_Å3_per_formula_unit": 50.4, "electronic_permittivity_tensor": [[7.2, 0, 0], [0, 7.2, 0], [0, 0, 7.06]], "born_charges_e": [{"site": "Ag", "mean": 0.56, "tensor": [[0.59, -0.02, 0], [0.02, 0.59, 0], [0, 0, 0.5]]}, {"site": "La", "mean": 4.17, "tensor": [[3.6, -0.12, 0.39], [-0.03, 4.81, 0.58], [0.26, 0.13, 4.09]]}, {"site": "Si", "mean": 2.69, "tensor": [[2.47, 0.22, 0], [-0.22, 2.47, 0], [0, 0, 3.12]]}, {"site": "Se1", "mean": -2.07, "tensor": [[-1.82, -0.05, 0], [0.05, -1.82, 0], [0, 0, -2.56]]}, {"site": "Se2", "mean": -2.45, "tensor": [[-2.88, -0.17, 0.07], [-0.28, -1.67, -0.11], [-0.05, -0.13, -2.79]]}, {"site": "Se3", "mean": -2.11, "tensor": [[-2.51, 0.14, 0.11], [0.26, -2.17, -0.22], [0.2, -0.17, -1.66]]}]}, "ground_state": {"method": "r²SCAN", "program": "dft", "energy_above_hull_meV_per_atom": 0, "magnetic_order": "none"}, "notes_on_the_results": {"notes": ["The remaining notes are on the crystal's structure and ground state.", "Its volume ends 8% larger than in the measured structure from which it began, which is beyond the usual error."]}, "run_times": {"this_property": ["HSE06 single point (24 atoms, 12 k-points): 99 s on 16 vCPUs (Intel Xeon).", "HSE06 DFPT permittivity and Born charges with their ground state (24 atoms, 12 k-points, further k-points of its own for the field's response): 6.0 min on 32 vCPUs (Intel Xeon).", "Together these used 3.7 vCPU-hours."]}}